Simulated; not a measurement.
{"formula": "NaScIn2F6", "space_group": "R3m", "property": "effective masses", "method": {"name": "r²SCAN without spin–orbit coupling or phonons, as the bare bands' conductivity masses, averaged over each edge's carriers at 300 K", "program": "The DFT code and BoltzTraP2 26.3.1", "known_error": "In our tests against HSE06 with spin–orbit coupling, r²SCAN's mean masses were 8% off for the electrons of 12 semiconductors and 13% off for the holes of nine, which were mostly too light."}, "notes": ["A carrier's mass is the harmonic mean over directions.", "The distance to the next band is the least at one k-point, among the states within 0.1 eV of the edge.", "Coordinates of k are in the reciprocal axes of the conventional cell.", "The remaining notes are on the crystal's structure and ground state.", "The gap of a halide in r²SCAN is typically 25 to 35% too narrow, by our tests."], "values": {"electron_mass_mₑ": 0.49, "electron_density_of_states_mass_mₑ": 1.2, "effective_density_of_conduction_states_at_300_K_per_cm3": 3.1e+19, "conduction_bottom_at": "zone-boundary point k = (0, 0.5, 1)", "distance_to_the_next_conduction_band_eV": 0.93, "hole_mass_mₑ": 2.2, "hole_masses_by_direction_mₑ": {"in the ab plane": 2.3, "along c": 2.1}, "hole_density_of_states_mass_mₑ": 4.6, "effective_density_of_valence_states_at_300_K_per_cm3": 2.5e+20, "valence_top_at": "zone-boundary point k = (0, 0.5, 1)", "distance_to_the_next_valence_band_eV": 0.12}, "structure": {"cell": {"a": 6.123, "c": 14.894}, "sites": [["Na", "3a", 0, 0, 0], ["Sc", "3a", 0, 0, 0.4951], ["In", "3a", 0, 0, 0.2701], ["In", "3a", 0, 0, 0.7691], ["F", "9b", 0.165, 0.835, 0.5622], ["F", "9b", 0.1868, 0.8132, 0.0727]], "relaxed_in": "r²SCAN", "starting_structure": "a calculated one from the Alexandria database"}, "ground_state": {"method": "r²SCAN", "program": "dft", "energy_above_hull_meV_per_atom": 60, "magnetic_order": "none"}, "notes_on_the_results": {"notes": ["The remaining notes are on the crystal's structure and ground state.", "The crystal's relaxation began in space group R3 with 10 atoms in the primitive cell, and ended within 0.03 Å of the higher symmetry of space group R3m."]}, "run_times": {"this_property": ["r²SCAN single point with band energies, 2 runs (10 atoms, 4×4×4 k-mesh): 16 s (bands at 60 k-points) and 18 s (bands at 81 k-points) on 4 vCPUs (Intel Xeon).", "r²SCAN single point with band energies, 4 runs (10 atoms, 4×4×4 k-mesh): from 7 s (bands at 268 k-points) to 19 s (bands at 320 k-points) on 16 vCPUs (Intel Xeon), summing to 52 s.", "BoltzTraP2, band interpolation and Boltzmann transport (10 atoms, 3 bands, 648 irreducible k-points): 25 s on 4 vCPUs (AMD EPYC).", "Together these used 18 vCPU-minutes."]}}